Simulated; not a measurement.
{"fragment": "Al(N(CH3)2)(C2H5)2", "formula": "AlC6H16N", "face": "Al₃Sc(111)", "about": "Part of a network of reactions for the thermal atomic layer deposition of Al3Sc on itself. The slab was cut from the crystal at rev-vdW-DF2's lattice (a = 4.094 Å), and is 7.3 Å thick, with its lowest 50% of atoms held and Al and Sc outermost. In rev-vdW-DF2 it had the lowest surface energy of 9 endings of 5 low-index faces that aren't polar, each in its smallest cell, at chemical potentials midway between those of the film's equilibria with its two neighbouring solids. In rev-vdW-DF2's tests of this slab with Cl, CO and an adatom, a finer k-mesh than the energies' moved an energy of adsorption by up to 0.03 eV (2.3%), a wider cell (where the site was the same) by 0.04 eV (2.8%), and more held layers by 0.11 eV (7.6%), where the percentages are of those energies' mean size.", "method": "Plane-wave PAW DFT. rev-vdW-DF2 made the structures and vibrations, from starts that learned potentials proposed, and r²SCAN+rVV10, optB88-vdW and RPBE are single points on those structures. optB88-vdW is close kin to rev-vdW-DF2, so their agreement shows little, and RPBE has no dispersion, so it binds large fragments too weakly. A star marks what is adsorbed. Each fragment is alone in its cell on a clean face, where a film that grows is crowded and rough. Energies are electronic, with no zero-point energy unless they say so. The slab is Al48Sc16, with its lowest 32 atoms held, in a cell of 1.16 nm² by 25 Å, with a dipole correction. Its k-mesh is 2×2 shifted for structures and 3×3 shifted for energies, which are extrapolated from a Gaussian smearing of 0.2 eV. Each energy had a search for lower electronic states. rev-vdW-DF2's also tested for a magnet, and the other methods have spin only where it found one. Free molecules and solids were relaxed in rev-vdW-DF2 too, in cells and meshes of their own, and each method has one cutoff for them and the slab. Atoms count as bonded within 1.22 times the sum of their covalent radii plus 0.1 Å, and hollows of different stacking aren't told apart. Wavenumbers are with the slab held still, so by the reduced mass the stretch of a bond to one of its atoms is too low, by up to about half where that atom is much the lighter.", "search": "The learned potential PET-MAD relaxed 112 starts, which were made by docking it at random sites. It then tried 96 changes to the lowest. Another learned potential relaxed 144 more starts. DFT relaxed 5 of the proposed structures.", "known_errors": ["Against 9 binding energies of H, O and small molecules on Ru, Rh and Ir, derived from measurements, the mean absolute error was 0.33 eV (29% of the mean size) in rev-vdW-DF2, 0.49 (43%) in r²SCAN+rVV10, 0.33 (29%) in optB88-vdW and 0.29 (25%) in RPBE. In rev-vdW-DF2, all of them were too strong. RPBE's error is mostly that of NH₃ and two alkanes, which it binds too weakly or not at all. In rev-vdW-DF2, 7 differences between them of over 0.2 eV (0.61 on average) were 25% off, and 100% had the right sign. So rev-vdW-DF2 missed our pass mark (0.2 eV and 25%, with differences under 50% off and 85% right in sign). Trends between faces are barely tested. No measured case had a halogen, a precursor or a large ligand, or was on Mo or a compound.", "In all 26 whole reactions that were checked against tabulated enthalpies (of metal halides, carbonyls and RuO₄), all four methods put the way from the gaseous precursor to the film too far uphill, by a mean 1.6 to 1.9 eV a molecule (47% to 57% of the mean size). Their spread doesn't show this error, and how it's shared among the steps is unknown.", "A random 75 early fragments were searched again, about three times as hard and from another seed. In rev-vdW-DF2 that found a state over 0.1 eV lower (3% of a mean formation energy) in 6 of them, by at most 0.8 eV. The larger ones among them had had about 50 to 65 starts on PET-MAD, where later ones have 112."], "first_starts_that_became_something_else_on_PET-MAD": {"Al(N(CH3)2)(C2H5)* + C2H5*": 1}, "adsorption_energy_eV": {"reaction": "Al(N(CH3)2)(C2H5)2(g) → Al(N(CH3)2)(C2H5)2*", "rev-vdW-DF2": -1.86, "r²SCAN+rVV10": -1.97, "optB88-vdW": -1.94, "RPBE": -0.3, "range": "1.67 eV, 110% of their mean size (0.11 eV without RPBE)", "signs": "agree"}, "formation_energy_eV": {"reaction": "Al(solid) + 6 CH4(g) + NH3(g) → Al(N(CH3)2)(C2H5)2* + 5.5 H2(g)", "rev-vdW-DF2": 2.6, "r²SCAN+rVV10": 3.08, "optB88-vdW": 2.27, "RPBE": 5.03, "range": "2.76 eV, 85% of their mean size (0.81 eV without RPBE)", "signs": "agree"}, "desorption": {"about": "Whole, by detailed balance with an ideal gas, assuming that every collision sticks with no barrier, on 15 sites a nm². It may react sooner. The adsorbate's atoms vibrate harmonically on a rigid slab, with imaginary modes and those under 50 cm⁻¹ raised to that, which understates the entropy of what is loosely bound.", "°C": [200, 300, 400], "rev-vdW-DF2_zero_point_change_on_adsorbing_eV": 0.01, "free_energy_of_adsorption_at_10_Pa_eV": {"rev-vdW-DF2": [-0.32, -0.01, 0.31], "r²SCAN+rVV10": [-0.43, -0.11, 0.2], "optB88-vdW": [-0.4, -0.08, 0.23]}, "log10_rate_constant_per_s": {"rev-vdW-DF2": [0.4, 3.7, 6.1], "r²SCAN+rVV10": [-0.7, 2.8, 5.3], "optB88-vdW": [-0.4, 3.1, 5.5], "range": [1.1, 0.9, 0.8]}, "unbound_at_this_structure_or_too_weakly_bound_for_a_rate_in": ["RPBE"]}, "in_rev-vdW-DF2": {"bonded": "Al to 2 Al and 1 Sc; C to 1 Sc; H to 1 Sc; N to 1 Al", "bonds_to_the_slab_Å": {"Al1–Al(s)": [2.74, 2.88], "Al1–Sc(s)": [3.03], "C9–Sc(s)": [2.82], "H11–Sc(s)": [2.23], "N20–Al(s)": [2.05]}, "own_bonds_Å": {"Al1–C2": 2.0, "C2–C5": 1.53, "Al1–C9": 2.02, "C9–C12": 1.54, "Al1–N20": 1.98, "C16–N20": 1.48, "N20–C21": 1.48}, "bader_charge_e": -0.49, "bader_charges_e": {"Al1": 1.99, "C2": -0.63, "C5": 0.03, "C9": -0.69, "C12": 0.03, "C16": 0.3, "N20": -1.49, "C21": 0.3}, "work_function_eV": {"clean": 4.43, "with_it": 3.86}, "d_band_centre_of_the_bonded_atoms_when_clean_eV": 1.95, "largest_move_of_a_slab_atom_Å": 0.37, "wavenumbers_cm-1": "54 65 72 92 98 108 126 142 160 178 183 189 213 234 240 254 280 301 310 334 430 478 526 543 579 604 888 893 902 933 962 975 993 1017 1073 1093 1130 1159 1184 1199 1204 1218 1335 1358 1375 1379 1389 1406 1412 1420 1431 1435 1436 1443 1444 1450 2691 2827 2863 2880 2883 2910 2923 2926 2932 2933 2939 2959 2981 2987 2988 3001", "poses_and_their_eV_above_it_on_the_structures_mesh": [["Al to 2 Al and 1 Sc; C to 1 Sc; H to 1 Sc; N to 1 Al", 0.0], ["Al to 2 Al and 1 Sc; H to 1 Sc; N to 1 Al", 0.0], ["Al to 2 Al and 1 Sc; N to 1 Sc", 0.03]], "structure_Å": "Al1 0.00 0.00 2.34; C2 -1.29 0.91 3.57; H3 -2.13 0.20 3.67; H4 -0.80 0.91 4.56; C5 -1.84 2.31 3.27; H6 -2.44 2.29 2.34; H7 -2.52 2.67 4.06; H8 -1.05 3.06 3.15; C9 0.21 -1.98 2.71; H10 1.08 -2.03 3.40; H11 0.53 -2.71 1.92; C12 -1.02 -2.56 3.41; H13 -1.94 -2.44 2.81; H14 -1.20 -2.08 4.38; H15 -0.91 -3.65 3.60; C16 2.86 -0.02 3.06; H17 2.66 -0.12 4.14; H18 2.90 -1.02 2.61; H19 3.85 0.45 2.93; N20 1.82 0.80 2.40; C21 1.86 2.14 3.01; H22 1.68 2.08 4.10; H23 2.85 2.61 2.85; H24 1.09 2.80 2.58; Sc(s) 0.38 -1.77 -0.10; Al(s) 1.93 0.79 0.35; Al(s) -1.01 0.75 -0.10"}, "run_times": ["a search for a fragment's poses with the learned potential PET-MAD (88 atoms): 995 s on 16 vCPUs (AMD EPYC).", "relaxations with a learned potential, and not DFT (88 atoms): 26 s on one shared H100.", "rev-vdW-DF2 relaxation of a slab, 6 runs (64 to 88 atoms): 17 to 172 s each on 16 vCPUs (AMD EPYC).", "rev-vdW-DF2 single point on a slab, with a search for lower electronic states, 3 runs (64 to 88 atoms): 14 to 303 s each on 16 vCPUs (AMD EPYC, Intel Xeon).", "r²SCAN+rVV10 single point on a slab, with a search for lower electronic states, 2 runs (64 to 88 atoms): 59 to 132 s each on 16 vCPUs (AMD EPYC).", "optB88-vdW single point on a slab, with a search for lower electronic states, 2 runs (64 to 88 atoms): 23 to 29 s each on 16 vCPUs (AMD EPYC).", "RPBE single point on a slab, with a search for lower electronic states, 2 runs (64 to 88 atoms): 12 to 22 s each on 16 vCPUs (AMD EPYC).", "rev-vdW-DF2 force constants of an adsorbate by finite differences in the DFT code, 4 runs (88 atoms): 291 to 601 s each on 16 vCPUs (AMD EPYC, Intel Xeon)."]}